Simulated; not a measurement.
{"formula": "BaSbSe2F", "space_group": "P-1", "property": "Bader charges", "method": {"name": "r²SCAN+rVV10, with Bader's analysis of the density", "program": "our DFT code", "known_error": "In our tests on over 100 crystals, our DFT code's and VASP's mean charges of an element differed by 0.01 e in the median, and by about 0.3 e at most, in perchlorates, where our DFT code's match a calculation with all the electrons."}, "notes": ["Sites are numbered by element in the order of the structure's list, and are given only where an element's atoms differ by 0.05 e or more.", "A Bader charge is not an oxidation state: in a salt it's usually smaller, and in an alloy it also counts how the atoms share the space.", "Our own script averages the atoms' charges, and gives any maximum of the density on a bond between two like atoms of a non-metal or metalloid to those atoms.", "The values leave out spin–orbit coupling.", "The remaining notes are on the crystal's structure and ground state.", "The gap in r²SCAN+rVV10 is typically 20 to 30% too narrow, by our tests."], "structure": {"cell": {"a": 6.23, "b": 6.332, "c": 13.815, "alpha": 85.1, "beta": 85.35, "gamma": 89.83}, "sites": [["Ba", "2i", 0.228, 0.476, 0.1078], ["Ba", "2i", 0.272, 0.0154, 0.8935], ["Sb", "2i", 0.2351, 0.9694, 0.3745], ["Sb", "2i", 0.2696, 0.621, 0.6253], ["Se", "2i", 0.1554, 0.3748, 0.3823], ["Se", "2i", 0.2114, 0.957, 0.1945], ["Se", "2i", 0.2876, 0.5282, 0.8044], ["Se", "2i", 0.3372, 0.03, 0.6284], ["F", "2i", -0.0001, 0.7511, 0.0016], ["F", "2i", 0.5003, 0.746, 0.0018]], "relaxed_in": "r²SCAN+rVV10", "starting_structure": "a measured one from the Crystallography Open Database"}, "values": {"mean_charges_e": {"Ba": 1.6, "Sb": 0.96, "Se": -0.85, "F": -0.86}, "charges_of_unlike_sites_e": {"Se1": -0.72, "Se2": -0.98, "Se3": -0.98, "Se4": -0.72}, "mean_basin_volumes_Å3": {"Ba": 24.5, "Sb": 27.8, "Se": 34.3, "F": 14.4}}, "ground_state": {"method": "r²SCAN+rVV10", "program": "our DFT code", "energy_above_hull_meV_per_atom": 0, "magnetic_order": "none"}, "run_times": {"this_property": ["Our DFT code, r²SCAN+rVV10 single point with Bader charges (20 atoms, 72 k-points): 26 s on 16 vCPUs (AMD EPYC)."]}}